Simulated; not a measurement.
{"formula": "CdTe", "space_group": "P6_3mc", "property": "point defect", "of": {"defect": "Y on Cd's site"}, "method": {"name": "HSE06 supercell at one k-point, with the atoms held where r²SCAN+rVV10 left them after a search in PBEsol, and corrected for its size", "program": "VASP 6.6.1, with our DFT code for the band gap and the permittivities, and pydefect 0.10.1 for the correction", "known_error": "Twenty donors' levels were 0.13 eV from measured ones on average, but the eight deeper than 0.1 eV were 0.3 off and the worst 1.2."}, "notes": ["Charges from +1 to −1 were calculated, in a supercell of 48 atoms whose images lie 11.9 Å apart. There, at one mean-value k-point, away from Γ, VASP relaxed nine defect structures with PBEsol, and then, with r²SCAN+rVV10, the best at each charge that the defect held. A relaxation stops, often at its first step in the second functional, once it is predicted to gain under 4 meV more in the first or 8 meV in the second, and that gain is counted. One that runs out of steps may have up to 50 meV left. The size correction (after Kumagai and Oba) uses a static permittivity of 10.0 to 10.4 by axis.", "Only the nearest neighbours are listed, so longer bonds may be left out.", "A shallow level's depth isn't the hybrid's own, since the model takes its mass and permittivity from the study in r²SCAN.", "The remaining notes are on the crystal's structure and ground state.", "The gap in r²SCAN+rVV10 is typically 20 to 30% too narrow, by our tests.", "With spin–orbit coupling a gap in r²SCAN+rVV10 is usually too narrow, so it needn't be nearer the real one than the gap without."], "caution": "Some of these results are doubtful; see the notes after them.", "values": {"host_band_gap_eV": 1.61, "stable_charges": [1, 0], "transition_levels": [{"charges": "+1/0", "above_valence_band_eV": 1.6, "below_conduction_band_eV": 0.01, "kind": "shallow donor"}]}, "structure": {"cell": {"a": 4.605, "c": 7.55}, "sites": [["Cd", "2b", "1/3", "2/3", 0], ["Te", "2b", "1/3", "2/3", 0.3742]], "relaxed_in": "r²SCAN+rVV10", "starting_structure": "a calculated one from the Materials Project"}, "ground_state": {"method": "r²SCAN+rVV10", "program": "our DFT code", "energy_above_hull_meV_per_atom": 0, "magnetic_order": "none"}, "notes_on_the_results": {"notes": ["VASP then ran HSE06 on two of the defect's structures and on the perfect cell, with the atoms held. Those are the states that were stable in r²SCAN or might become so, and the hybrid hasn't tested any other charge. The valence-band top is the perfect cell's highest level, moved by r²SCAN's step from its k-point to the true top, and the gap of 1.6 eV is HSE06's by our DFT code. These values leave out spin–orbit coupling, which narrows the ground state's gap by 0.26 eV.", "As the Fermi level rises through the gap, the defect's charge goes from +1 to 0. (+1/0) is shallow: no deeper state of its electron was found, and a hydrogen-like model with a calculated band mass of 0.11 free-electron masses binds it by roughly 0.015 eV. No negative state was found to be stable in the gap.", "Counting from the valence-band top, the study from r²SCAN+rVV10's energies, in the same gap, has (+1/0) shallow, about 0.015 eV from the conduction-band bottom by a hydrogen-like model.", "At a charge of +1, it has 4 Te at 2.94 Å, where Cd had 4 Te at 2.82 Å.", "In HSE06 some of the charge is in a band at a charge of 0, so that state is left out.", "At a charge of −1 the extra electrons spread widely from each of the search's usual starting structures that settled in PBEsol, whose conduction band lies too low. So four distorted starting structures were relaxed again at a k-point where that band lies 0.49 eV higher. The lowest structure that kept those electrons localised was relaxed in r²SCAN+rVV10 at the usual k-point, and kept them there too.", "These further numbers aren't settled. A state at a charge of 0 isn't counted, since some of the charge is in a band. If it is counted, then by HSE06's own states, at +1 and 0, (+1/0) lies 0.68 eV inside the conduction band. The energy of so spread an electron depends on the cell. At its one k-point, the perfect crystal's lowest empty level lies 0.95 eV above the conduction-band bottom, and the electron gains up to 0.08 eV by exchange with itself.", "Another form of this crystal is 3 meV per atom lower, so this one may be unstable to a distortion that this supercell can't hold."]}, "run_times": {"this_property": ["Our DFT code, r²SCAN single point, 2 runs (4 atoms): 6 s (75 k-points) and 7 s (320 k-points) on 4 vCPUs (AMD EPYC).", "Our DFT code, r²SCAN single point with band energies, 3 runs (4 atoms): from 6 s (75 k-points, bands at 3 k-points) to 10 s (75 k-points, bands at 60 k-points) on 4 vCPUs, summing to 22 s.", "Our DFT code, HSE06 single point (4 atoms, 144 k-points): 20 s on 16 vCPUs (AMD EPYC).", "Our DFT code, r²SCAN DFPT Γ-point phonons, permittivity and Born charges with their ground state (4 atoms, 196 k-points, 600-point k-mesh for the density and further k-points of its own for the field's response): 91 s on 4 vCPUs (AMD EPYC).", "pydefect, finite-size charge corrections, 11 runs: 2 to 3 s each on 4 vCPUs, summing to 29 s.", "Its runs, timed or not, include those on the perfect crystal, and the semilocal search for the defect's structures."]}}